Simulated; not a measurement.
{"formula": "CeNbN3", "space_group": "P2_1/m", "property": "orbital make-up of the electronic states", "method": {"name": "r²SCAN, with Löwdin's projections of the states", "program": "our DFT code", "known_error": "In our tests on 61 crystals, our DFT code and VASP agreed within 0.05 eV on a centre and 1 point on a share nine times in ten, but another choice of orbitals often changes a share by 10 to 60% of itself, and typically moves a centre by 0.1 eV, or by 0.3 for an early metal's d and 0.7 for a metal's p."}, "notes": ["Our DFT code projects the states on free atoms' orbitals, made orthogonal by Löwdin's method, and our own script averages over energy, so counts and shares are approximate.", "A shell's centre is the mean energy of the middle 80% of its filled states, over all its element's atoms, and its marks are the means around their 10% and 90% points. Its count includes its share of the bonds, so a formally empty shell has one too.", "What a shell has below the lowest energy that is counted, as in the 2s bands of N, O and F, is left out, so its count can be short.", "Energies are from the valence-band top, and states are counted down to −12 eV. A shell may have gaps between its marks, so its centre is a mean and needn't be a level. Weight in a distant band can pull a mark far out, and the centre too.", "The shares of the highest filled and the lowest empty state are means over any states that are degenerate with them. Those within 0.3 eV can differ, since a flatter band nearby can outweigh that state.", "The rest of the states lies in shells that aren't named, such as most elements' outer s, or in no orbital, as between the atoms. Most metals' empty p shells aren't projected on, so their neighbours' counts and shares take in part of that weight.", "The d shell of Ce is wide enough to take in part of the neighbours' states, so its weight in the filled states can be too high.", "These states are calculated without spin–orbit coupling, which would split Ce 4f.", "The remaining notes are on the crystal's structure and ground state.", "The gap in r²SCAN is typically 20 to 30% too narrow, by our tests."], "caution": "The crystal's structure or ground state is in some doubt; see the notes after the results.", "structure": {"cell": {"a": 5.557, "b": 3.806, "c": 7.649, "beta": 105.45}, "sites": [["Ce", "2e", 0.2155, 0.25, 0.3733], ["Nb", "2e", 0.4148, 0.25, 0.8289], ["N", "2e", 0.0876, 0.25, 0.6753], ["N", "2e", 0.4363, 0.25, 0.1131], ["N", "2e", 0.5675, 0.25, 0.6249]], "relaxed_in": "r²SCAN", "starting_structure": "a calculated one, made by putting other elements into a structure from the Materials Project or the Crystallography Open Database and relaxing it with the learned potential PET-OMat"}, "values": {"filled_shells": {"Ce 5d": {"electrons_per_atom": 1.6, "centre_eV": -2.95, "lower_mark_eV": -5.2, "upper_mark_eV": -1.3}, "Ce 4f": {"electrons_per_atom": 1.0, "centre_eV": -1.26, "lower_mark_eV": -2.8, "upper_mark_eV": -0.3}, "Nb 4d": {"electrons_per_atom": 3.0, "centre_eV": -3.36, "lower_mark_eV": -4.5, "upper_mark_eV": -1.8}, "N 2p": {"electrons_per_atom": 3.9, "centre_eV": -2.36, "lower_mark_eV": -4.1, "upper_mark_eV": -0.7}}, "shares_within_0.3_eV_of_the_valence_band_top_percent": {"N 2p": 72, "Ce 4f": 19, "Ce 5d": 3, "Nb 4d": 2, "the rest": 4}, "shares_within_0.3_eV_of_the_conduction_band_bottom_percent": {"Ce 4f": 95, "Nb 4d": 3, "Ce 5d": 1, "N 2p": 1}, "shares_of_the_highest_filled_state_percent": {"N 2p": 73, "Ce 4f": 18, "Ce 5d": 3, "Nb 4d": 2, "the rest": 3}, "shares_of_the_lowest_empty_state_percent": {"Ce 4f": 72, "Nb 4d": 26, "N 2p": 1, "Ce 5d": 1}}, "ground_state": {"method": "r²SCAN", "program": "our DFT code", "energy_above_hull_meV_per_atom": 30, "magnetic_order": "none"}, "notes_on_the_results": {"notes": ["The remaining notes are on the crystal's structure and ground state.", "The crystal lies 30 meV per atom above another structure of this formula, one from our own calculations in space group Pnma."]}, "run_times": {"this_property": ["Our DFT code, r²SCAN single point with density of states (10 atoms, 140 k-points, 1,320-point k-mesh for the density of states): 25 s on 16 vCPUs (Intel Xeon)."]}}